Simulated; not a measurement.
{"title": "Selective deposition: Ru(EtCp)₂ [bis(ethylcyclopentadienyl)ruthenium] on a layer of the inhibitor aniline on amorphous Al₂O₃ with 7.2 F per nm²", "layer": {"each_molecule_binds_by": "aniline → aniline*", "molecules_in_the_full_cell": 1, "molecules_per_nm2": 0.9, "note": "The layer is taken as given here, whether or not it would form and last at a process's temperature."}, "notation": "A star marks what is bound to the surface, and an inhibitor's group is written as its formula in square brackets.", "series": [{"series": "Selective deposition: Ru(EtCp)₂ [bis(ethylcyclopentadienyl)ruthenium] on a layer of aniline on each surface", "what_changes": "the surface"}, {"series": "Selective deposition: each precursor on a layer of aniline on amorphous Al₂O₃ with 7.2 F per nm²", "what_changes": "the precursor"}, {"series": "Selective deposition: Ru(EtCp)₂ [bis(ethylcyclopentadienyl)ruthenium] on a layer of each inhibitor on amorphous Al₂O₃ with 7.2 F per nm²", "what_changes": "the inhibitor"}], "method": {"slab": "The slab was cut from a glass that the learned potential PET-MAD-S 1.6 quenched from the melt, and that r²SCAN+rVV10 relaxed to zero stress. Its lower part is held, and carries three split water molecules. That potential placed the water, and annealed the slab, and r²SCAN+rVV10 then chose among several forms. The top's F atoms took the places of the hydroxyls from four split water molecules. Learned potentials proposed the layer's packing. For this record DFT relaxed all but the 52 held atoms of the slab's 117 (Al₃₆C₆H₁₃NO₅₃F₈), in a periodic cell of 10.36 by 10.70 Å at 90° (1.11 nm²) that is 32.5 Å high.", "dft": "Plane-wave PAW DFT, with a cutoff of 570 eV (around which the plane waves fade out), the Γ point alone, Gaussian smearing of 0.01 eV and a dipole correction. Each gas is one molecule in a box, at the same cutoff. Structures were converged on r²SCAN+rVV10's own forces, to 0.05 eV/Å, or at worst 0.1, unless a doubt says otherwise, by our optimiser, in which a learned potential only chooses the next point. Each energy is then a single point with a search for lower electronic states, magnetic ones included. The values in HSE06-D3(BJ), optB88-vdW, rev-vdW-DF2 and ωB97M-V are such single points on r²SCAN+rVV10's structures, and not those methods' own minima or saddles.", "search": "The structures were proposed by the potential PET-MAD (PET-MAD-S 1.6, learned from r²SCAN without spin), with D3(BJ) added. For binding, the whole precursor was dropped on the layer from up to 32 starts, and the lowest were briefly annealed with the layer. A reaction's own start counts as bound too, unless the potential's way in to it has a hump that would hinder it. A lower start behind such a hump is noted, or listed as a reaction if it binds by over 1.8 eV. Each search's energies count from the lowest, in DFT, of a few forms of the layer alone, among them any lower one that it had itself made. These reactions were searched, unless a note says otherwise: the sort that is fastest on the clean face and up to two others, at the roomiest places that the layer leaves, and the likeliest of a few sorts of attack on the inhibitor. For each, the precursor was lowered into the layer from up to 32 starts, held with its bonds half made, and annealed. The lowest structures were climbed to saddles, or scanned along those bonds. Where the top was low, the precursor was also drawn back out by stages, to look for a higher point on its way in. DFT then converged the best path's top and its products, but didn't follow the path between them. A saddle has a negative curvature in DFT along the reacting bonds, and may have soft unstable motions besides. Where none was reached, the top is a structure that springs held, without the springs' energy, which can lie above or below the true saddle. Where the way in has a top too, the values are for the one whose free energy at 500 K is estimated to be higher, and each rate takes whichever is higher by its own method and temperature. A second learned potential also annealed some of the best structures, and its structure is used where DFT found that clearly lower. A lower pose or path, or another reaction altogether, may exist.", "states": "All of these are r²SCAN+rVV10's, unless a key names another method. An atom's number is its place in the cell, and a bonded neighbour is any atom within about 1.3 times the sum of the covalent radii, which at a saddle can be a mere contact. Energies count from the surface before the step, with any arriving gas far away. A slab's gap and edges are those of the whole thin slab at its k-points, surface states and underside included, so they aren't the material's own. The dipole is the whole cell's, and is positive where its positive end is on top. The room above a site is the mean distance to the inhibitors' nearest heavy atom from points 1.5, 3 and 4.5 Å above it, each counted up to 6 Å. Positions are those of the precursor and the atoms that hold it, with the vacuum along +z.", "rates": "Rates are by transition-state theory, from each named method's energies on r²SCAN+rVV10's structures, with a value for each temperature. The spread is the range of the methods' logarithms. rev-vdW-DF2 and optB88-vdW are close kin, so their agreement shows little. Gases are ideal, with their translation, rigid rotation, symmetry number and spin. Estimated vibrations come from a rule of ours, which turns a gas's rigid motions into soft vibrations and is fitted to calculated ones, so their prefactors are only typical ones. On 919 calculated states, most of them outside that fit, it misses the free energy's thermal part by 12% on average (about 13-fold in a rate at 280 °C), and by far more with bulky ligands, so it's shifted to match a like calculated state where there is one. For a bulky precursor that is bonded or reacting on an insulator's layer, that shift instead comes from fits of ours to how tightly its structure is held, made on about 4,000 calculated states. With each face left out in turn, they miss those states' thermal part by 5% on average (about threefold in a rate at 250 °C). They're less sure in the most crowded states, and at a top that is no saddle. Every site is taken to cover 0.2 nm², to match the calculated one, to ignore its neighbours and to trap each molecule that strikes it while it's empty. Desorption follows from that by detailed balance. “At once” marks a constant over kT/h, about 10¹³ s⁻¹, where this theory fails and no spread is given. A reaction's rate is how fast an unreacted site is converted for good, if that were its only reaction. A product can fall back until its by-product leaves, or until a further step uses it up, which is assumed to take a second. Only the time that a site spends unreacted is counted, so a rate can exceed that step's. The rate includes the wait for a molecule, so it can't exceed the collisions, and methods that all reach that limit may still differ on the barrier. Tunnelling, other conformers and a weakly bound molecule's free gliding are left out, so the spread isn't the whole error. These are single steps on an ideal face, and not rates of growth."}, "known_errors": ["This method's transition states missed our check against measurements: r²SCAN+rVV10 put 18 of 19, mostly of small molecules on silicon and metals, lower against the gas than experiments do, and was off by 0.38 eV on average (76% of their mean size, or 3.7 decades in a rate at 250 °C), and rev-vdW-DF2 by 0.30 eV (59%). A second check judged r²SCAN+rVV10's mean errors by pass marks that we fixed beforehand. Its measurements are mostly of small molecules, and its desorptions mostly of weakly bound ones, near 200 K. The 55 free-energy barriers to desorption from metals were 22% off, mostly too high, which passes, but is no better than guessing one value for all (rev-vdW-DF2 was 30% off, mostly too low, and misses). Without Au and Ag r²SCAN+rVV10's error is 32%, which would miss. The 31 on bare oxides and graphite were 18% off, which passes (rev-vdW-DF2 was 29% off, and misses). The 20 prefactors of desorption were 1.5 decades off, mostly too high, which only just passes, but is no better than guessing one value for all. The 16 free-energy barriers to a first reaction on metals were 26% off, mostly too low, which misses (rev-vdW-DF2 was 26% off, mostly too low, and misses). The 14 free-energy barriers to a layer's decomposition on metals were 51% off, mostly too high, which misses, and is no better than guessing one value for all (rev-vdW-DF2 was 50% off, and misses). The worst was four times too high, in a perfect layer that left its fragments no free site, and 3 more layers gave no value. The 10 chances that a precursor reacts at a collision were 4.2 decades off, too high in 8, which misses, and is no better than guessing one value for all (rev-vdW-DF2 was 4.0 decades off, too high in 8, and misses). About half of those references are our estimates from the dose that saturates a face, whereas the calculation is for its best site. The 12 chances that H₂ or CH₄ reacts at a collision with a metal were 1.6 decades off, too high in 12, which passes (rev-vdW-DF2 was 1.0 decades off, too high in 10, and passes). The 43 full layers' densities were 27% off, which misses. On metals the outcome was right for 42 of 43 molecules that react on heating, and 18 of 27 that leave whole, which misses. Another 5 of its slowest cases hadn't ended. No rate was checked for a precursor of Mo, Ru or Hf, on a native oxide, or for any precursor on a layer.", "The layer is one packing in a small periodic cell, on an ideal slab, and a missing molecule repeats in every cell. A real layer has a range of gaps, and boundaries and dirt, and can spread aside to make room. A co-reactant can also change it, as by hydrolysing a silane's remaining ligands. So these numbers don't say whether a real film grows. No barrier in a layer has been checked against a measurement.", "Forty cases on layers were searched again, from another seed and with twice the effort. In r²SCAN+rVV10, 76 bound states moved by 0.06 eV on average (5% of the binding), and three were lower by 0.2 to 0.9 eV. 126 reactions' tops moved by 0.15 eV (13% of their mean distance from the gas's level): 12 were lower by 0.2 to 1.3 eV, and 14 higher by 0.2 to 1.0. So the fastest rate at 250 °C moved over a hundredfold on 17 of 75 faces. Both searches share their potentials and their rules for sites, and can miss the same path.", "Outside the rates, energies are electronic ones, extrapolated to no smearing, with no zero-point, thermal or entropy terms and no spin–orbit coupling. They hold for this slab and coverage, and the slab's size wasn't varied for this case.", "These are calculated steps on ideal slabs, and no forecast of whether or where a film grows, even where the methods agree. A rule that we built on such steps called 22 of 50 published cases of selective deposition rightly (44%), where always saying “no selectivity” gets 25.", "The fluorinated Al₂O₃ slab isn't in its lowest form. The values here count from the slab as it was prepared, unless they say otherwise."], "doubts": ["This is one patch of 1.1 nm² of one glass, whose sites differ from each other and from other patches'."], "on_the_full_layer": {"the_layer_alone": {"room_above_the_roomiest_site_Å": 5.1, "gap_eV": {"r²SCAN+rVV10": 3.75, "HSE06-D3(BJ)": 4.36}, "band_edges_from_the_vacuum_eV": {"r²SCAN+rVV10": {"highest_filled": -6.9, "lowest_empty": -3.14}, "HSE06-D3(BJ)": {"highest_filled": -7.35, "lowest_empty": -2.98}}, "dipole_e_Å": -0.91}, "binding": {"value": {"quantity": "adsorption energy of the whole precursor, which is negative where it binds", "eV": {"r²SCAN+rVV10": -0.9, "HSE06-D3(BJ)": -1.0, "optB88-vdW": -1.12, "rev-vdW-DF2": -0.78, "ωB97M-V": -0.98}, "agreement": "The slab's 5 methods with dispersion agree on the sign, and span 0.34 eV, or 38% of r²SCAN+rVV10's value."}, "held_by": "no bond or hydrogen bond, going by distances", "shortest_distances_Å": {"its H to the face's F": 2.3}, "height_of_its_Ru_above_the_undisturbed_layer's_highest_heavy_atom_Å": 2.3, "bader_charge_of_the_bound_molecule_e": 0.02}, "reactions": [{"sort": "scission of its Ru–EtCp bond", "equation": "Ru(EtCp)₂ → Ru(EtCp)* + EtCp*", "outcome": "Its products didn't keep their bonds as DFT relaxed them."}, {"sort": "an attack at the inhibitor's own N–H", "equation": "[C₆H₆N]H* + Ru(EtCp)₂ → [C₆H₆N]Ru(EtCp)* + EtCpH"}], "rates": {"celsius": [150, 250, 350], "gas_pressure_Pa": 10, "log10_collisions_with_a_site_per_second": [4.2, 4.1, 4.1], "the_whole_molecule": {"vibrations": "estimated", "entropy_of_adsorption_J_per_mol_K_at_250_C_and_1_bar": -198, "desorption": {"log10_prefactor_per_second_at_250_C": 18.2, "arrhenius_activation_energy_eV_at_250_C": {"r²SCAN+rVV10": 0.78, "rev-vdW-DF2": 0.67, "optB88-vdW": 1.01, "HSE06-D3(BJ)": 0.88, "ωB97M-V": 0.87}, "log10_rate_constant_per_second": {"r²SCAN+rVV10": [8.9, 10.7, 11.9], "rev-vdW-DF2": [10.2, 11.8, 12.8], "optB88-vdW": [6.2, 8.5, 10.1], "HSE06-D3(BJ)": [7.7, 9.7, 11.1], "ωB97M-V": [7.9, 9.9, 11.2], "spread": [4.0, 3.3, 2.7]}}, "log10_share_of_sites_taken_if_it_did_not_react": {"r²SCAN+rVV10": [-4.7, -6.6, -7.8], "rev-vdW-DF2": [-6.1, -7.7, -8.7], "optB88-vdW": [-2.0, -4.4, -6.0], "HSE06-D3(BJ)": [-3.5, -5.6, -7.0], "ωB97M-V": [-3.7, -5.7, -7.1], "spread": [4.1, 3.3, 2.7]}}, "reactions": [{"equation": "[C₆H₆N]H* + Ru(EtCp)₂ → [C₆H₆N]Ru(EtCp)* + EtCpH, where the inhibitor's group is in square brackets", "vibrations": "estimated", "over_its_transition_state_from_the_bound_molecule": {"log10_prefactor_per_second_at_250_C": 13.3, "arrhenius_activation_energy_eV_at_250_C": {"r²SCAN+rVV10": 1.92, "rev-vdW-DF2": 1.85, "optB88-vdW": 1.84, "HSE06-D3(BJ)": 2.16, "ωB97M-V": 2.2}, "log10_rate_constant_per_second": {"r²SCAN+rVV10": [-9.5, -5.2, -2.2], "rev-vdW-DF2": [-8.7, -4.5, -1.7], "optB88-vdW": [-8.6, -4.4, -1.6], "HSE06-D3(BJ)": [-12.5, -7.5, -4.2], "ωB97M-V": [-12.8, -7.9, -4.5], "spread": [4.2, 3.5, 2.9]}}, "log10_reverse_rate_constant_per_second": {"r²SCAN+rVV10": [7.7, 8.8, 9.6], "rev-vdW-DF2": [7.8, 8.9, 9.7], "optB88-vdW": [7.6, 8.7, 9.5], "HSE06-D3(BJ)": [8.5, 9.5, 10.1], "ωB97M-V": [7.4, 8.5, 9.4], "spread": [1.1, 1.0, 0.7]}, "desorption_of_its_by_product": {"log10_prefactor_per_second_at_250_C": 18.7, "arrhenius_activation_energy_eV_at_250_C": {"r²SCAN+rVV10": 1.05, "rev-vdW-DF2": 1.0, "optB88-vdW": 1.16, "HSE06-D3(BJ)": 0.91, "ωB97M-V": 1.0}, "log10_rate_constant_per_second": {"r²SCAN+rVV10": [6.2, 8.6, 10.2], "rev-vdW-DF2": [6.8, 9.1, 10.6], "optB88-vdW": [4.9, 7.6, 9.3], "HSE06-D3(BJ)": [7.8, 9.9, 11.3], "ωB97M-V": [6.8, 9.1, 10.6], "spread": [2.9, 2.3, 2.0]}}, "log10_chance_that_a_colliding_molecule_reacts_before_it_leaves": {"r²SCAN+rVV10": [-19.9, -16.3, -14.2], "rev-vdW-DF2": [-20.1, -16.5, -14.5], "optB88-vdW": [-17.5, -14.1, -12.0], "HSE06-D3(BJ)": [-21.0, -17.4, -15.3], "ωB97M-V": [-21.4, -17.8, -15.7], "spread": [3.9, 3.7, 3.7]}, "log10_rate_per_site_per_second": {"r²SCAN+rVV10": [-15.7, -12.1, -10.1], "rev-vdW-DF2": [-15.9, -12.4, -10.4], "optB88-vdW": [-13.3, -10.0, -7.9], "HSE06-D3(BJ)": [-16.8, -13.3, -11.2], "ωB97M-V": [-17.2, -13.7, -11.6], "spread": [3.9, 3.7, 3.7]}}]}}, "run_times": ["annealing of the layer with the learned potential PET-MAD and D3(BJ) (117 atoms): 239 s on 16 vCPUs (Intel Xeon).", "search for the precursor's poses on the layer with the learned potential PET-MAD and D3(BJ) (150 atoms): 888 s on 16 vCPUs (AMD EPYC).", "search for the precursor's reaction in the layer with the learned potential PET-MAD and D3(BJ), 2 runs (150 atoms): 2,036 to 3,443 s each on 16 vCPUs (AMD EPYC, Intel Xeon).", "r²SCAN+rVV10 relaxation of a molecule in the DFT code, with the learned potential PET-MAD choosing the steps (33 atoms): 97 s on 16 vCPUs (AMD EPYC).", "r²SCAN+rVV10 single point of a molecule in the DFT code, with a search for lower electronic states (33 atoms): 42 s on 16 vCPUs (AMD EPYC).", "r²SCAN+rVV10 relaxation, with the learned potential PET-MAD choosing the steps, 9 runs (117 to 150 atoms): 41 to 402 s each on 16 vCPUs (AMD EPYC, Intel Xeon).", "anneals by molecular dynamics, and relaxations with a learned potential, and not DFT, 2 runs (150 atoms): 100 to 130 s each on one shared H100.", "r²SCAN+rVV10 single point, with a search for lower electronic states, 5 runs (117 to 150 atoms): 100 to 419 s each on 16 vCPUs (AMD EPYC, Intel Xeon).", "r²SCAN+rVV10 search for a saddle in the DFT code, with the learned potential PET-MAD choosing the steps, 2 runs (150 atoms): 182 to 206 s each on 16 vCPUs (AMD EPYC).", "r²SCAN+rVV10 relaxation of a molecule in the DFT code, with the learned potential PET-MAD choosing the steps (17 atoms): 28 s on 8 vCPUs (AMD EPYC).", "r²SCAN+rVV10 single point of a molecule in the DFT code, with a search for lower electronic states (17 atoms): 52 s on 8 vCPUs (AMD EPYC).", "rev-vdW-DF2 single point, with a search for lower electronic states (117 atoms): 53 s on 16 vCPUs (Intel Xeon).", "optB88-vdW single point, with a search for lower electronic states (117 atoms): 174 s on 16 vCPUs (Intel Xeon).", "HSE06-D3(BJ) single point, with a search for lower electronic states (117 atoms): 593 s on 16 vCPUs (Intel Xeon).", "ωB97M-V single point, with a search for lower electronic states (117 atoms): 1,470 s on 16 vCPUs (Intel Xeon).", "rev-vdW-DF2 single point of a molecule in the DFT code, with a search for lower electronic states (33 atoms): 40 s on 16 vCPUs (AMD EPYC).", "optB88-vdW single point of a molecule in the DFT code, with a search for lower electronic states (33 atoms): 45 s on 16 vCPUs (AMD EPYC).", "HSE06-D3(BJ) single point of a molecule in the DFT code, with a search for lower electronic states (33 atoms): 14 s on one H100.", "ωB97M-V single point of a molecule in the DFT code, with a search for lower electronic states (33 atoms): 135 s on 16 vCPUs (AMD EPYC).", "rev-vdW-DF2 single point of a molecule in the DFT code, with a search for lower electronic states (17 atoms): 42 s on 8 vCPUs (Intel Xeon).", "optB88-vdW single point of a molecule in the DFT code, with a search for lower electronic states (17 atoms): 43 s on 8 vCPUs (Intel Xeon).", "HSE06-D3(BJ) single point of a molecule in the DFT code, with a search for lower electronic states (17 atoms): 54 s on 8 vCPUs (Intel Xeon).", "ωB97M-V single point of a molecule in the DFT code, with a search for lower electronic states (17 atoms): 148 s on 8 vCPUs (Intel Xeon).", "rev-vdW-DF2 single points on 4 structures in the DFT code, with a search for lower electronic states (150 atoms): 556 s on 16 vCPUs (Intel Xeon).", "optB88-vdW single points on 4 structures in the DFT code, with a search for lower electronic states (150 atoms): 623 s on 16 vCPUs (Intel Xeon).", "HSE06-D3(BJ) single points on 4 structures in the DFT code, with a search for lower electronic states (150 atoms): 2,578 s on 16 vCPUs (Intel Xeon).", "ωB97M-V single points on 4 structures in the DFT code, with a search for lower electronic states (150 atoms): 14,443 s on 16 vCPUs (Intel Xeon)."]}